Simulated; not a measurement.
{"formula": "Ag2CdSnS4", "space_group": "I-42m", "property": "self-trapping of a carrier as a small polaron", "of": {"carrier": "electron"}, "method": {"name": "r²SCAN+rVV10 supercell at one k-point, searched from several distortions in PBEsol, with the carrier's self-interaction avoided by taking its energy from an orbital of the distorted, neutral cell and its forces from a run with a twentieth of it, and corrected for the cell's size", "program": "VASP 6.6.1, with our DFT code for the permittivities, and pydefect 0.10.1 for the correction", "known_error": "In 34 cases in oxides and halides, of which only three were free holes, it agreed with measurement on whether a carrier traps itself."}, "notes": ["A starting distortion around a single atom was calculated for Sn, and for no other element.", "The values leave out spin–orbit coupling.", "The remaining notes are on the crystal's structure and ground state.", "r²SCAN+rVV10 puts Cu's and Ag's filled d levels too high, so such a compound's gap is typically 0.6 to 1.1 eV too narrow, and can close."], "caution": "The crystal's structure or ground state is in some doubt; see the notes after the results.", "values": {"trapping_energy_eV": 0.0}, "structure": {"cell": {"a": 5.705, "c": 11.887}, "sites": [["Ag", "4d", 0, 0.5, 0.25], ["Cd", "2a", 0, 0, 0], ["Sn", "2b", 0, 0, 0.5], ["S", "8i", 0.24, 0.24, 0.3784]], "relaxed_in": "r²SCAN+rVV10", "starting_structure": "a calculated one from the Alexandria database"}, "ground_state": {"method": "r²SCAN+rVV10", "program": "our DFT code", "energy_above_hull_meV_per_atom": 13, "magnetic_order": "none"}, "notes_on_the_results": {"notes": ["The supercell has 48 atoms, and its images lie 10.8 Å apart. In that cell, at one mean-value k-point, away from Γ, VASP relaxed one starting distortion with PBEsol, and then with r²SCAN+rVV10 the lowest that stayed localised. In r²SCAN+rVV10, at that k-point, the undistorted cell's lowest empty orbital is 55% on S, 22% on Sn, 16% on Ag and 7% on Cd, counting only what lies within spheres about the atoms, which would miss much of it if it is s-like.", "No self-trapped electron was found. Held on and around one Sn (one with 4 S neighbours), it costs 0.81 eV more than a free electron at the conduction-band bottom, and is on the verge of spreading out. So the trapping energy is given as 0. A large polaron, wider than the cell, isn't ruled out.", "The remaining notes are on the crystal's structure and ground state.", "Another structure of this formula, one from OQMD in space group Pc, lies 7 meV per atom below the crystal."]}, "run_times": {"this_property": ["Our DFT code, r²SCAN single point, 2 runs (8 atoms): 8 s (75 k-points) and 12 s (200 k-points) on 4 vCPUs (AMD EPYC).", "Our DFT code, r²SCAN single point with band energies, 2 runs (8 atoms, 147 k-points): 12 s (bands at 3 k-points) and 25 s (bands at 70 k-points) on 4 vCPUs (AMD EPYC).", "Our DFT code, r²SCAN DFPT Γ-point phonons, permittivity and Born charges with their ground state (8 atoms, 200 k-points, 600-point k-mesh for the density and further k-points of its own for the field's response): 59 s on 16 vCPUs (AMD EPYC).", "pydefect, finite-size charge corrections, 2 runs: 5 s each on 4 vCPUs (AMD EPYC)."]}}